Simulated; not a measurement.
{"formula": "In2Nb6VCl18", "space_group": "R-3", "property": "lattice thermal conductivity", "of": {"temperature_K": 300}, "method": {"name": "the phonons' Boltzmann equation by relaxation times, with three-phonon and isotope scattering but none by spins, and wave-like tunnelling between branches, on forces from r²SCAN+U", "program": "The DFT code and phono3py 4.13, with our own scripts for the force constants", "known_error": "In our tests near 300 K, some in PBEsol, crystals that were too anharmonic for this method or had imaginary modes came out at 0.3 to 4 times the measured value."}, "notes": ["The crystal is taken as perfectly ordered, and any mixing of its elements on one kind of site, as in a solid solution, would usually lower the conductivity, and greatly if their masses differ widely.", "The forces are those of the ferromagnetic state that was calculated, at 0 K. Heat that the spins carry is left out, and so is their scattering of phonons. That scattering would lower the lattice's part, above all where the spins are disordered. In our test at 300 K, MnF₂, MnO and MnTe, and NiO and Fe₂O₃ with a U, came out at 0.7 to 1.4 times their measured conductivities, but Cr₂O₃ at 3.4 times.", "Wavevectors q are in the reciprocal axes of the conventional cell.", "The remaining notes are on the crystal's structure and ground state.", "In our tests on five chlorides and bromides, the gap in r²SCAN with a U was up to 1.5 eV too narrow.", "r²SCAN+U can choose the wrong magnetic order, or give one to a crystal that really has none."], "caution": "Some of these results are doubtful; see the notes after them.", "values": {"conductivity_W_per_m_K": null}, "structure": {"cell": {"a": 9.193, "c": 25.333}, "sites": [["In", "6c", 0, 0, 0.2787], ["Nb", "18f", 0.0438, 0.2017, 0.5471], ["V", "3a", 0, 0, 0], ["Cl", "18f", 0.0298, 0.2414, 0.942], ["Cl", "18f", 0.0484, 0.2438, 0.1675], ["Cl", "18f", 0.0507, 0.2364, 0.3889]], "relaxed_in": "r²SCAN+U (U = 1 eV on V)", "starting_structure": "a calculated one from the Materials Cloud three-dimensional crystals database, as copied in the data set Massive Atomic Diversity"}, "ground_state": {"method": "r²SCAN+U", "program": "dft", "energy_above_hull_meV_per_atom": 9, "magnetic_order": "ferromagnetic", "kind_of_order_is_decided_in_this_method": false}, "notes_on_the_results": {"notes": ["The conductivity isn't settled, since the fitted force constants give imaginary phonons, among them one of 5i cm⁻¹ at q = (7/12, −1/2, 7/12) (in the Brillouin zone of R-3), moving the atoms mostly perpendicular to c, with 97% of its kinetic energy on In, which may be the fit's error or a real instability.", "With the imaginary modes simply left out, phono3py gives 0.37 W/(m K) at 300 K, as a mean over directions, with principal values from 0.34 to 0.38. That is by relaxation times and tunnelling, and without four-phonon scattering. It may be far off, and counts as no value. In our test in DFT, five real crystals with modes of up to 110i cm⁻¹ came out at 0.3 to 1.9 times their measured conductivities.", "In its harmonic spectrum, by frozen waves, a mode at Γ or on the zone's boundary is too soft, beside the calculation's noise, to be sure of its frequency or that it's real.", "The remaining notes are on the crystal's structure and ground state.", "The magnetic order is undecided, since the lowest states are too close to rank with confidence. The spins lie 9.2 Å or more apart and hardly couple, so they would be paramagnetic at all but the lowest temperatures."]}, "run_times": {"this_property": ["Drawing of randomly displaced supercells: 3 s on 4 vCPUs (AMD EPYC).", "r²SCAN+U single point, 56 runs (spin-polarised): from 34 s (81 atoms, 4 k-points) to 3.2 min (135 atoms, 4 k-points) on 16 vCPUs, summing to 73 min.", "PBEsol+U single point (27 atoms, 16 k-points, spin-polarised): 11 s on 4 vCPUs (AMD EPYC).", "PBEsol+U single point (27 atoms, 4×4×4 k-mesh, spin-polarised): 15 s on 16 vCPUs (AMD EPYC).", "PBEsol+U relaxation, 2 runs (27 atoms, spin-polarised): 17 s (4×4×4 k-mesh, 2 steps) and 24 s (50 k-points, 7 steps) on 16 vCPUs (AMD EPYC).", "PBEsol+U single point with band energies, 2 runs (27 atoms, 4×4×4 k-mesh, spin-polarised): 27 s (bands at 41 k-points) and 31 s (bands at 18 k-points) on 16 vCPUs.", "PBEsol+U DFPT permittivity and Born charges with their ground state (27 atoms, 4×4×4 k-mesh, further k-points of its own for the field's response, spin-polarised): 3.0 min on 16 vCPUs (Intel Xeon).", "phono3py, harmonic phonons, after a fit of force constants to given forces (27 atoms, 225 q-points): 2.1 min on 16 vCPUs (AMD EPYC).", "phono3py, phonon Boltzmann transport by relaxation times with three-phonon scattering, after a fit of force constants to given forces (27 atoms, 225 q-points): 5.0 min on 16 vCPUs (Intel Xeon).", "Together these used 23 vCPU-hours."]}}